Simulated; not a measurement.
{"formula": "Ba2Zn2Ga", "space_group": "C2/m", "property": "magnetic ground state among collinear orders", "method": {"name": "r²SCAN", "program": "dft", "known_error": "On metals with no moment on V to Ni or in an f shell in our tests, it told rightly whether a magnet has a net moment or is an antiferromagnet in 4 of 7, gave moments to 7 of 18 that have no magnetic order, and made weak magnets' moments several times too large. Its competing phases and elements may have used any of our builds. Put on one zero, their energies agreed within 0.13 meV per atom in nine of ten, but about one magnetic run in fifty ended in another state."}, "notes": ["The moments are spins alone, and a site's is that within a sphere whose radius is about 0.4 of its atom's shortest bond.", "A label such as Ba1 counts that element's sites, in the structure's order.", "The polarisation is averaged over about 0.1 eV."], "caution": "Some of these results are doubtful; see the notes after them.", "values": {"magnetic_order": "ferromagnetic", "kind_of_order_is_decided_in_this_method": false, "net_moment_μB_per_formula_unit": 0.44, "magnetisation_T": 0.035, "site_moments_μB": {"Ba1": 0.06}, "spin_polarisation_at_fermi_level_percent": 14, "list_of_orders": [{"order": "parallel spins", "energy_meV_per_magnetic_atom": 0}, {"order": "no moments", "energy_meV_per_magnetic_atom": 10.1}]}, "structure": {"cell": {"a": 11.268, "b": 5.09, "c": 11.416, "beta": 115.96}, "sites": [["Ba", "4i", 0.0929, 0, 0.3729], ["Ba", "4i", 0.3233, 0, 0.8415], ["Zn", "4i", 0.0996, 0, 0.9592], ["Zn", "4i", 0.4059, 0, 0.388], ["Ga", "4i", 0.3648, 0, 0.1493]], "relaxed_in": "r²SCAN", "starting_structure": "a calculated one from the Alexandria database"}, "ground_state": {"method": "r²SCAN", "program": "dft", "energy_above_hull_meV_per_atom": 49}, "notes_on_the_results": {"notes": ["By their coarse meshes of k-points, the list's energies can be several meV off.", "The magnetic order is undecided, since no order with opposed spins was tried. The values are for parallel spins. DFT often gives a metal weak moments that the real one lacks, so this one's may not be real.", "This is the lowest state found from two collinear starts. The list's distances and energies, per magnetic atom, are from rougher runs with fewer k-points, on the structure relaxed from parallel spins. With the two compared states relaxed and with the full k-points, the best other state lies 1.3 meV per magnetic atom higher. Most of the moment lies outside the spheres of the atoms that count as magnetic, so these energies aren't couplings between those atoms' spins. The atoms that count as magnetic here are half of the Ba."]}}